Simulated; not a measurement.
{"property": "capture of carriers at a defect's level", "host": "α-quartz SiO₂", "formula": "SiO2", "space_group": "P3_221", "defect": "a vacancy of O next to a vacancy of O", "symbol": "v_O–v_O", "level": "(+3/+2)", "method": "Every value is calculated by DFT, and not measured, in our plane-wave PAW DFT code. Each is under its method's name: the screened hybrid HSE06; DD-r²SCAN, which is r²SCAN with a share of 1/ε∞ = 0.417 of unscreened exact exchange; the middle-range hybrid HISS; or plain r²SCAN, whose gap is too narrow. The cell has 144 sites, on r²SCAN's lattice, with one mean-value k-point and smooth cutoffs centred on 510 eV (HSE06 and HISS) and 540 eV (DD-r²SCAN and r²SCAN). Each charge's start came from a search of many sites, shapes and spins in r²SCAN and HSE06, on an earlier build. HSE06 relaxed those starts. To find two states that a downhill path joins, one charge's structure is then given the other charge and relaxed. Each method relaxed both states at those spins, and followed each along the line through the minima, with closed shells kept unpolarised. Lower electronic states were searched for at both minima's structures, and not at the other points. The points take a looser SCF tolerance than the default, which moved a test's energy by under 0.2 meV. Where the carrier leaves its orbital on the defect, the difference of the two curves is extended as a straight line. Levels have Kumagai and Oba's correction (Phys. Rev. B 89, 195205), and count from that method's own band edges. The ions beyond the cell are added, as a second vibration that a point charge displaces, to the relaxation energies, Huang–Rhys factors, light, barriers and cross-sections. Cross-sections follow Alkauskas, Yan and Van de Walle (Phys. Rev. B 90, 075202), on each method's anharmonic curves. All take HSE06's electron–phonon coupling with the bands within 26 meV of the edge, uncorrected for the cell's charge, and a point charge's Sommerfeld factor at HSE06's harmonic mean mass. That analysis is by our own code. There is no spin–orbit coupling, dispersion term, vibrational entropy or narrowing of the gap by vibrations.", "lab_check": {"result": "This kind missed most of the marks that were set before it was compared with measurements. Only its levels passed. The figures are HSE06's, mostly for Si, Ge and GaN, and no gate oxide or silicon nitride was checked.", "levels": "Passed in HSE06 and DD-r²SCAN, and missed in the other two. 55 of 57 were found, and missed by 0.13 eV on average (10% of the gap), and by up to 0.67. DD-r²SCAN's missed by 0.13, HISS's by 0.18 and r²SCAN's by 0.28. Differences within a host missed by 0.14 eV, which is 90% of their mean size, though those over 0.2 eV had the right sign in 93% of pairs. The only three in oxides (Ga₂O₃ and ZnO) were all about 0.4 eV too shallow (34 to 71% of their depth). HSE06's gaps of GaN and AlN are 8% too narrow, and the other hybrids' 5 to 16% too wide. Oxides' gaps may be further off.", "relaxation_energies": "Missed. 20 were too large by 0.17 eV on average (53% of the measured mean), as an offset and not a factor, and the other hybrids' were larger still. In GaN about 0.07 eV of that comes from how the measured ones are defined. Changes within a host were good to 28%, and those over 0.1 eV had the right sign in 96% of pairs. Ten phonon energies were 37% too low, largely as they leave out the ions beyond the cell.", "light": "Missed. All 16 energies were too low, by 0.45 eV on average (17%; DD-r²SCAN's missed by 12% and HISS's by 11%) and by up to 1.3 in ZnO, though changes over 0.2 eV within a host all had the right sign. Ten widths in GaN were within 11% on average, but their order was unreliable.", "cross_sections": "Missed badly. 30 of 44 got a value. The 16 that release under three times their relaxation energy were off by a median factor of 10, and by up to 10⁵. The other 14 were off by a median factor of about 6,000, and by up to 10¹⁰ or more, nearly all too low, as were all 7 at attractive centres.", "barriers": "Missed. The cross-sections' own had a value for only 11, which missed by 0.02 eV on average, or as much as their size. Of the 16 classical barriers on the curves, 8 were under 0.1 eV, and the rest were 0.12 to 2.3 eV. So a high barrier or a small cross-section here doesn't show that the real capture is slow."}, "known_error": "A random sample, of 69 levels of 25 defects, was repeated in HSE06 in a cell about twice as large, at one k-point. In gaps over 2 eV the levels moved by 0.3% of the gap on average, the relaxation energies by 1.5% of their mean and the barriers by 5% of theirs. In narrower gaps those were 1.3%, 7% and 27%, the last mostly in a few cases. Cross-sections typically moved under twofold, but at worst by over 10⁵ (in Ge). By the later, fuller set of those repeats, about one in nine distances between the minima, and one in seven Huang–Rhys factors, moved by 10% or more. Searching 26 crossings in all coordinates changed their barriers by about 20% of their mean, and lowered 5 by over 0.1 eV. In a small cell, VASP's HSE06 repeated 172 sums of the two relaxation energies to 0.3% of their mean in the wider gaps, and to 0.5% in the narrower. In one more it ended in another electronic state, and was 55% higher. A barrier that rests on an extended curve is rough. Searching 61 defects again, with three times the random moves, found a lower state at 7 of their 183 stable charges (4%).", "definitions": "Q is the mass-weighted distance along the straight line from the higher charge's minimum (x = 0) to the lower's (x = 1). A charge's relaxation energy is its energy at the other's structure above its own minimum. Its phonon energy is from the cell's curvature along Q about that minimum, and its Huang–Rhys factor counts the phonons in its relaxation. A barrier on the curves is the least classical energy at which the two states meet, with the carrier at its band's edge. Tunnelling or a crossing off the line can make a real activation energy far lower, and a repulsive centre's field adds to it. Marcus's is (released − λ)²/4λ, for the mean relaxation energy λ, where the two are within twofold. A capture is inverted if it releases more than the final charge's relaxation energy. Light's energies are vertical ones, between the level and that band's edge. They're given where they lie in the gap and both charges keep the carrier on the defect, and don't show that it glows. A width is at half height, for a Gaussian. It takes one vibration along the line for all those in the cell, and so is narrower than they would give wherever soft and stiff ones both take part. A cross-section is for direct capture by many phonons alone, into one final structure, and is the coefficient over √(3kT/m), with the density-of-states mass. It leaves out capture through excited or hydrogen-like states, other vibrations, Auger capture and light, so a real one can be far larger. The carrier is taken to be in its band, though many oxides trap holes by themselves. A host's atom between the sites, with an empty site beside it, has sometimes just swung aside by about 1 Å, with its bonds whole. A small v is a vacancy.", "notes_with_values_in_HSE06_unless_they_name_another_method": ["Some of these results are doubtful; see the notes after them."], "band_gap_eV": {"HSE06": 7.82, "DD-r²SCAN": 10.58, "HISS": 8.97, "r²SCAN": 6.61}, "level_above_valence_band_eV": {"HSE06": 1.92, "DD-r²SCAN": 3.87, "HISS": 2.7, "r²SCAN": 1.15}, "distance_between_the_minima_u½Å": {"HSE06": 10.91, "DD-r²SCAN": 10.43, "HISS": 10.73, "r²SCAN": 10.75}, "longest_move_of_an_atom_Å": {"HSE06": 1.75, "DD-r²SCAN": 1.6, "HISS": 1.67, "r²SCAN": 1.74}, "part_of_each_relaxation_energy_from_ions_beyond_the_cell_eV": 0.33, "states": [{"charge": 3, "net_spin_μB": 1, "structure_in_HSE06": "One Si lies between the sites, with 4 O at 1.58 to 1.81 Å. One Si lies between the sites, with 3 O at 1.58 to 1.87 Å. One Si lies between the sites, with 4 O at 1.58 to 1.79 Å. A 2-fold site of O is empty, 2.96 Å from the Si, 3.38 Å from the Si and 5.66 Å from the Si. A 4-fold site of Si is empty, 3.44 Å from the Si and 1.47 Å from the Si. A 4-fold site of Si is empty, 4.37 Å from the Si, 1.89 Å from the Si and 4.49 Å from the Si. A 2-fold site of O is empty, 5.55 Å from the Si, 2.70 Å from the Si and 3.08 Å from the Si. A 4-fold site of Si is empty, 1.35 Å from the Si and 4.57 Å from the Si.", "relaxation_energy_eV": {"HSE06": 1.83, "DD-r²SCAN": 2.02, "HISS": 1.99, "r²SCAN": 1.77}, "phonon_energy_meV": {"HSE06": 57, "DD-r²SCAN": 57, "HISS": 57, "r²SCAN": 56}, "Huang_Rhys_factor": {"HSE06": 29.0, "DD-r²SCAN": 32.0, "HISS": 32.0, "r²SCAN": 29.0}}, {"charge": 2, "net_spin_μB": 0, "structure_in_HSE06": "One Si lies between the sites, with 4 O at 1.58 to 1.81 Å. One Si lies between the sites, with 4 O at 1.58 to 1.81 Å. A 2-fold site of O is empty, 2.98 Å from the Si and 5.66 Å from the Si. A 4-fold site of Si is empty, 1.47 Å from the Si. A 2-fold site of O is empty, 5.56 Å from the Si and 3.08 Å from the Si. A 4-fold site of Si is empty, 1.37 Å from the Si.", "relaxation_energy_eV": {"HSE06": 2.76, "DD-r²SCAN": 2.86, "HISS": 2.86, "r²SCAN": 2.67}, "phonon_energy_meV": {"HSE06": 31, "DD-r²SCAN": 27, "HISS": 29, "r²SCAN": 31}, "Huang_Rhys_factor": {"HSE06": 81.0, "DD-r²SCAN": 95.0, "HISS": 91.0, "r²SCAN": 78.0}}], "electron_capture": {"reaction": "v_O–v_O(+3) + e⁻ → v_O–v_O(+2)", "centre": "attractive", "energy_released_eV": {"HSE06": 5.91, "DD-r²SCAN": 6.71, "HISS": 6.27, "r²SCAN": 5.45}, "barrier_on_the_curves_eV": {"HSE06": "over 2.5", "DD-r²SCAN": "over 2.5", "HISS": "over 2.5", "r²SCAN": "over 2.5"}, "Marcus's_barrier_eV": {"HSE06": 1.43, "DD-r²SCAN": 1.87, "HISS": 1.53, "r²SCAN": 1.17}, "emitted_light_eV": {"HSE06": 3.15, "DD-r²SCAN": 3.85, "HISS": 3.42, "r²SCAN": 2.78}, "its_width_at_0_K_eV": {"HSE06": 0.51, "DD-r²SCAN": 0.53, "HISS": 0.52, "r²SCAN": 0.51}, "absorbed_light_that_frees_the_carrier_eV": {"HSE06": 7.73, "DD-r²SCAN": 8.73, "HISS": 8.26}, "doubts_on_the_cross_section": "An attractive centre often captures much faster through its hydrogen-like states.", "direct_multiphonon_cross_section_at_300_K_cm²": {"HSE06": "under 1e-24", "DD-r²SCAN": "under 1e-24", "HISS": "under 1e-24", "r²SCAN": "under 1e-24"}, "in_HSE06": {"coupling_eV_per_u½Å": 0.03, "coupling_taken_at": "v_O–v_O(+2)", "Sommerfeld_factor_at_300_K": 76.0}}, "hole_capture": {"reaction": "v_O–v_O(+2) + h⁺ → v_O–v_O(+3)", "centre": "repulsive", "energy_released_eV": {"HSE06": 1.92, "DD-r²SCAN": 3.87, "HISS": 2.7, "r²SCAN": 1.15}, "barrier_on_the_curves_eV": {"HSE06": 0.0}, "Marcus's_barrier_eV": {"HSE06": 0.02, "DD-r²SCAN": 0.21, "HISS": 0.01, "r²SCAN": 0.13}, "emitted_light_eV": {"HSE06": 0.09, "DD-r²SCAN": 1.85, "HISS": 0.71}, "its_width_at_0_K_eV": {"DD-r²SCAN": 0.55, "HISS": 0.55}, "absorbed_light_that_frees_the_carrier_eV": {"HSE06": 4.67, "DD-r²SCAN": 6.73, "HISS": 5.56, "r²SCAN": 3.83}, "no_cross_section": "No usable electron–phonon coupling was obtained."}, "agreement_between_methods": {"the_level_lies": {"in the gap's lower half": "HSE06, DD-r²SCAN, HISS and r²SCAN"}, "the_lower_barrier_on_the_curves_is": {"the hole's": "HSE06, DD-r²SCAN, HISS and r²SCAN"}, "the_electron's_capture_is": {"inverted": "HSE06, DD-r²SCAN, HISS and r²SCAN"}, "the_hole's_capture_is": {"inverted": "HSE06, DD-r²SCAN and HISS", "not inverted": "r²SCAN"}, "range_of_λ_among_the_hybrids_as_percent_of_its_mean": 6}, "atoms_in_HSE06": {"orbital_that_takes_the_carrier": "By Löwdin's projections at x = 0.5 and one k-point, which can make like atoms differ, it has 75% on Si2 (mostly s), 8% on O8 (mostly p) and 6% on O3 (mostly p), and 1% on the half of the atoms that is furthest from the defect.", "bonds_and_near_distances_that_change_most_Å_from_+3_to_+2": ["O11–Si2 1.873 → 4.085", "O11–Si5 1.741 → 1.607", "Si6–O11 1.737 → 1.608", "O3–Si2 1.579 → 1.630", "O8–Si2 1.606 → 1.654", "Si4–O12 1.585 → 1.614"], "columns": "atom | place at x = 0, in Å from the defect's middle | move to x = 1, in Å | moments at x = 0 and 1, in μB | Bader charges likewise", "nearest_atoms": ["Si1 | -2.70 2.16 -2.70 | 0.00 -0.01 -0.03 | 0.00 0.00 | 3.33 3.33", "Si2 | -0.64 -2.22 0.38 | 0.61 1.61 -0.29 | 0.61 0.00 | 2.52 1.73", "Si3 | 3.11 -1.20 2.69 | -0.03 -0.01 0.01 | 0.01 0.00 | 3.33 3.33", "O1 | -3.10 2.76 -1.30 | 0.07 0.03 -0.03 | 0.00 0.00 | -1.67 -1.67", "O2 | -3.04 0.62 -2.83 | -0.03 0.00 0.03 | 0.00 0.00 | -1.66 -1.66", "O3 | -1.55 -1.11 1.02 | 0.16 0.28 -0.07 | 0.07 0.00 | -1.66 -1.68", "O5 | 2.04 -2.36 2.92 | -0.03 0.00 -0.02 | 0.01 0.00 | -1.67 -1.67", "O6 | 2.51 0.21 3.08 | -0.03 -0.02 0.03 | 0.00 0.00 | -1.66 -1.67", "O7 | -1.19 2.44 -3.11 | -0.01 -0.07 -0.11 | 0.00 0.00 | -1.66 -1.66", "O8 | -0.47 -1.95 -1.19 | 0.17 0.36 -0.04 | 0.07 0.00 | -1.65 -1.67", "O9 | 4.42 -1.47 3.88 | 0.00 0.00 0.01 | 0.00 0.00 | -1.70 -1.70", "O10 | -3.63 3.11 -3.94 | -0.01 -0.01 -0.02 | 0.00 0.00 | -1.70 -1.70", "O11 | -1.34 -3.94 0.62 | -0.01 -0.51 -0.10 | 0.07 0.00 | -1.71 -1.67", "Si4 | 0.60 -2.81 -2.08 | -0.01 0.11 0.11 | 0.01 0.00 | 3.35 3.35", "Si5 | -0.34 -4.85 1.71 | -0.01 -0.09 -0.04 | 0.03 0.00 | 3.34 3.35", "Si6 | -2.83 -4.51 -0.08 | 0.01 -0.17 -0.02 | 0.01 0.00 | 3.34 3.35", "O12 | 1.46 -1.99 -3.12 | 0.10 -0.09 0.03 | 0.00 0.00 | -1.67 -1.67"]}, "curves_in_HSE06": {"columns": "x | Q in u½Å | the cell's energy in eV above its own minimum, of v_O–v_O(+3) | of v_O–v_O(+2). Brackets mark a point that the curve leaves out, as one charge's electrons are changing their state there or before it, and a dash one that wasn't obtained.", "points": ["-0.20 | -2.24 | 2.684 | 5.749", "-0.17 | -1.81 | 1.467 | 4.454", "-0.12 | -1.32 | 0.631 | 3.498", "-0.09 | -0.98 | 0.307 | 3.076", "0.00 | 0.00 | 0.000 | 2.423", "0.10 | 1.09 | 0.203 | 2.185", "0.20 | 2.18 | 0.616 | 2.185", "0.30 | 3.27 | 1.040 | 2.262", "0.40 | 4.37 | 1.337 | 2.258", "0.50 | 5.46 | 1.434 | 2.060", "0.60 | 6.55 | 1.347 | 1.646", "0.70 | 7.64 | 1.177 | 1.095", "0.80 | 8.73 | 1.068 | 0.547", "0.90 | 9.82 | 1.149 | 0.147", "1.00 | 10.91 | 1.494 | 0.000", "1.10 | 11.99 | 2.103 | 0.149", "1.20 | 13.09 | 2.928 | 0.590", "1.31 | 14.30 | (3.970) | 1.372", "1.44 | 15.70 | (5.016) | 2.552"]}, "host_crystal": {"primitive_cell_Å": ["4.9192 0.0000 0.0000", "-2.4596 4.2602 0.0000", "0.0000 0.0000 5.4160"], "supercell_matrix": [[-2, 1, 0], [-2, -3, 0], [2, 1, 2]], "nearest_image_Å": 13, "means_over_directions_in_r²SCAN": {"optical_permittivity": 2.4, "static_permittivity": 4.5, "mean_longitudinal_optical_phonon_meV": 124}, "masses_of_one_band_and_valley_in_HSE06": {"electron": {"density_of_states": 0.49, "harmonic_mean": 0.49}, "hole": {"density_of_states": 4.2, "harmonic_mean": 3.0}}}, "notes_on_the_results": {"notes_with_values_in_HSE06_unless_they_name_another_method": ["v_O–v_O(+3) is never the lowest charge (a negative U), by at least 1.08 eV: +4 and +2 are equal at 2.32 eV from the valence band's edge.", "This v_O–v_O(+2) lies 0.67 eV above the lowest that was found at that charge, and so is metastable. The level between the two charges' lowest states is at 1.24 eV from the valence band's edge.", "In HSE06, DD-r²SCAN, HISS and r²SCAN the charge correction of v_O–v_O(+3) is large or fits poorly, so the level is less sure.", "In HSE06, DD-r²SCAN, HISS and r²SCAN the charge correction of v_O–v_O(+2) is large or fits poorly, so the level is less sure.", "In HSE06, HISS and r²SCAN a curve has a hump between the minima, so the straight line is a poor path, and its barriers, phonon energies and cross-sections may be far off.", "In DD-r²SCAN an atom moves by over 0.6 Å, so one straight vibration describes the change only roughly.", "In r²SCAN the bound on the electron's barrier holds only on this straight line. Two parabolas with the mean relaxation energy would cross at under half that height, so a bent path may be far lower.", "A level that involves a strongly relaxed state can depend on the cell. "]}, "run_times": ["HSE06 relaxation and search for lower electronic states in our DFT code, 4 runs (142 atoms): 17 to 38 s each on one H100.", "HSE06 in our DFT code: both charges' relaxations, the points of both curves, and the searches for lower electronic states (142 atoms): 163 s on one H100.", "HSE06 relaxation of the perfect supercell, and band edges in the primitive cell, in our DFT code (144 atoms): 15 s on one H200.", "HSE06 electron–phonon couplings with the band edges in our DFT code (142 atoms): 118 s on one H100.", "DD-r²SCAN in our DFT code: both charges' relaxations, the points of both curves, and the searches for lower electronic states (142 atoms): 258 s on one H100.", "DD-r²SCAN relaxation of the perfect supercell, and band edges in the primitive cell, in our DFT code (144 atoms): 14 s on one H200.", "HISS in our DFT code: both charges' relaxations, the points of both curves, and the searches for lower electronic states (142 atoms): 264 s on one H100.", "HISS relaxation of the perfect supercell, and band edges in the primitive cell, in our DFT code (144 atoms): 24 s on one H200.", "r²SCAN in our DFT code: both charges' relaxations, the points of both curves, and the searches for lower electronic states (142 atoms): 770 s on 32 vCPUs (AMD EPYC 9755).", "r²SCAN relaxation of the perfect supercell, and band edges in the primitive cell, in our DFT code (144 atoms): 10 s on 32 vCPUs (AMD EPYC)."]}